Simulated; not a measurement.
{"formula": "ZrC", "space_group": "Fm-3m", "property": "dilute substitutional solute", "of": {"solute": "Sn"}, "method": {"name": "r²SCAN supercell, relaxed in a fixed cell and corrected for its strain", "program": "dft", "known_error": "In pure non-magnetic metals, plain r²SCAN missed 22 measured heats of solution by 0.13 eV on average and up to 0.5, 32 changes of volume by 0.6 Å³ and up to 3.8, with transition metals' the worst, and 18 bindings with a vacancy by 0.07 eV and up to 0.2, and all three heats at saturation were 0.3 to 0.7 eV too high; no compound was checked."}, "notes": ["One atom of Sn took the place of one of Zr or C in a supercell of 54 atoms that repeats every 10.0 Å, and the atoms were relaxed in the fixed cell. Each of two unlike sites was calculated."], "values": {"replaces": "Zr", "heat_of_solution_from_its_element_eV": 3.92, "chemical_potential_of_the_replaced_atom_for_that_heat_from_its_element_eV": -2.01, "heat_of_solution_at_saturation_eV": 3.92, "change_of_volume_Å3_per_solute_atom": 0.8, "strongest_binding_with_a_neighbouring_vacancy_that_is_not_rare_at_that_chemical_potential_eV": 1.15, "that_vacancy_is_of": "C"}, "structure": {"cell": {"a": 4.711}, "sites": [["Zr", "4a", 0, 0, 0], ["C", "4b", 0.5, 0.5, 0.5]], "relaxed_in": "r²SCAN", "starting_structure": "a measured one from the Crystallography Open Database"}, "ground_state": {"method": "r²SCAN", "program": "dft", "energy_above_hull_meV_per_atom": 0, "magnetic_order": "none"}, "notes_on_the_results": {"notes": ["Its heat of solution on Zr is 3.92 eV, counted from grey Sn (space group Fd-3m). That is for the growth of the host that favours the solute most, with a chemical potential, counted from the element at 0 K, of −2.01 eV for Zr, in equilibrium with elemental C. The heat would be 4.53 eV on C, in the growth that favours each. So those differences needn't be site preferences. The Sn prefers the site of Zr to that of C by 1.91 eV where the host is grown poorest in Zr, and the site of C to that of Zr by 0.68 eV where it is poorest in C. None of the compounds of Sn that were calculated would form first in that growth, so the heat at saturation is the same. The higher the heat at saturation, the less dissolves. r²SCAN puts grey tin about 0.1 eV too low beside the metal, which raises a heat that is counted from it.", "With the Sn on Zr, relaxing moves the nearest atoms: 6 C by 0.03 Å outwards. The Sn stays on the site, and as nearest neighbours has 6 C at 2.39 Å. By the cell's stress and the host's bulk modulus, each atom of Sn would swell the crystal by 0.8 Å³, or 6% of a mean atom's volume. This state has no moments, and no run started with one on the solute.", "On C the Sn would change the volume by +20.2 Å³, and has 6 Zr at 2.59 Å.", "Its binding energy with a vacancy of C at 2.36 Å is 1.15 eV, so they attract. There the Sn, which is on Zr, moves 0.01 Å towards the empty site. With other neighbours it is 0.22 eV for Zr at 3.33 Å. Each is counted from the solute and the vacancy in cells of their own, with every cell corrected for its strain. A lone vacancy takes 1.25 eV on C and 7.70 eV on Zr, in the growth for which the heat of solution is given. A kind that takes over 0.3 eV more than the cheapest is rare, and its binding doesn't count.", "No site between the atoms was calculated. Each cell was relaxed again after the Sn, or a lone vacancy's neighbour, had been pushed 0.3 Å off its place, so that no symmetry could hold it. That gained no more than 0.02 eV. A lower form may still have been missed. Zero-point motion and the entropy of vibrations are left out."]}, "run_times": {"this_property": ["Choice of a supercell: 3 s on 16 vCPUs (AMD EPYC).", "r²SCAN single point (2 atoms, 18×18×18 k-mesh): 3 s on 4 vCPUs (Intel Xeon 6975P-C).", "r²SCAN single point (53 atoms, 3×3×3 k-mesh, spin-polarised): 17 s on 16 vCPUs (AMD EPYC).", "r²SCAN single point, 2 runs (2 atoms, 18×18×18 k-mesh): 5 s each on 4 vCPUs (AMD EPYC).", "r²SCAN single point, 11 runs: from 14 s (54 atoms, 3×3×3 k-mesh, spin-polarised) to 77 s (53 atoms, 6×6×6 k-mesh) on 16 vCPUs (AMD EPYC), summing to 5.6 min.", "r²SCAN relaxation in a fixed cell, 17 runs (3×3×3 k-mesh): from 10 s (54 atoms, 3 steps) to 53 s (54 atoms, 5 steps) on 16 vCPUs (AMD EPYC), summing to 7.5 min.", "r²SCAN relaxation in a fixed cell (53 atoms, 3×3×3 k-mesh, 5 steps): 16 s on 16 vCPUs (AMD EPYC).", "Together these used 3.7 vCPU-hours.", "Its runs, timed or not, include those on the perfect crystal, but not any shared ones behind its elements' energies and its competing phases."]}}